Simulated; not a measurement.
{"formula": "SrAg2S2", "space_group": "I4_1/amd", "property": "refractive index and optical absorption", "method": {"name": "r²SCAN by independent particles, moved to HSE06's gap, without excitons, local fields, phonons or spin–orbit coupling", "program": "dft", "known_error": "In our tests on 54 crystals with direct gaps over 1.2 eV, it missed the refractive index measured below the gap by 3% on average, while Abbe numbers were about a quarter too high, and absorption near the edge was often only half the measured."}, "notes": ["The onsets share the error of HSE06's gap. In our tests on 80 compounds of Cu or Ag, HSE06 missed the measured gap by 0.35 eV on average, and was usually too narrow.", "The remaining notes are on the crystal's structure and ground state.", "r²SCAN puts Cu's and Ag's filled d levels too high, so such a compound's gap is typically 0.6 to 1.1 eV too narrow, and can close."], "structure": {"origin_choice": 2, "cell": {"a": 6.1, "c": 12.837}, "sites": [["Ag", "8c", 0, 0, 0], ["Sr", "4b", 0, 0.25, 0.375], ["S", "8e", 0, 0.25, 0.1432]], "relaxed_in": "r²SCAN", "starting_structure": "a calculated one, made by putting other elements into a structure from the Materials Project or the Crystallography Open Database and relaxing it with the learned potential PET-OMat"}, "values": {"refractive_index_at_long_wavelengths": 2.38, "electronic_permittivity": 5.65, "refractive_index_at_589_nm": 2.53, "birefringence_at_long_wavelengths": 0.035, "birefringence_at_589_nm": 0.007, "abbe_number": 11, "onset_of_direct_absorption_at_1_per_μm_eV": 3.06, "onset_above_band_gap_eV": 0.03, "onset_of_direct_absorption_at_10_per_μm_eV": 3.51, "direct_absorption_at_589_nm_per_μm": 0, "efficiency_of_an_ideal_solar_cell_0.5_μm_thick_by_direct_absorption_percent": 3.8}, "ground_state": {"method": "r²SCAN", "program": "dft", "energy_above_hull_meV_per_atom": 5, "magnetic_order": "none"}, "notes_on_the_results": {"notes": ["Every transition is moved up by 0.54 eV, which makes the least direct gap 3.03 eV, as in HSE06. That is also its band gap.", "The transition across r²SCAN's least direct gap, at Γ, is allowed: its Kane energy 2|p|²/m is 2.75 eV, as a mean over polarisations (4.1 across c and 0.00 along c). Several states lie at each end, and the Kane energy is summed over those at one end.", "Some polarisation reaches 1 per μm at 3.04 eV, and at 3.52 eV all of them do, a spread of 0.47 eV. By axis, it is first reached at 3.04 eV across c and 3.52 eV along c.", "Up to 10 eV, the mean ε₂, smoothed by 0.1 eV, has peaks of 9.5 at 5.0 eV and 5.8 at 7.1 eV.", "Sunlight (AM1.5G) offers 1.7 mA/cm² above the band gap of 3.03 eV, of which a film 500 nm thick on a mirror, with no reflection at its front, absorbs 1.5. With only the radiative loss of a perfect absorber with that gap, a film's efficiency would be 3.8%."]}, "run_times": {"this_property": ["HSE06 single point with band energies (10 atoms, 75 k-points, bands at 7 k-points): 22 s on 16 vCPUs (AMD EPYC).", "r²SCAN single point with independent-particle optics (10 atoms, 75 k-points, 115 bands, k·p interpolation between the k-points): 42 s on 4 vCPUs (AMD EPYC).", "r²SCAN single point with independent-particle optics (10 atoms, 75 k-points, 1 k-point for the optics, 28 empty bands): 9 s on 4 vCPUs (AMD EPYC).", "Together these used 9.3 vCPU-minutes."]}}